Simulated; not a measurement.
{"material": "amorphous SiO₂/largely crystalline HfO₂ with an oxide layer of 50% B and 50% Mg", "family": "dipole layers between amorphous silica and largely crystalline hafnia", "design": {"dopant": "Mg", "codopant": "B", "share": 50}, "added_cations_1e14_per_cm2": {"B": 3.63, "Mg": 3.63}, "method": "Learned potentials made this structure. NEP89 quenched the two films, and PET-MAD relaxed them, and then, with every mass set to 25 u, melted the middle of the stack at 5000 K, held it at 3200 K for 4.5 ps, cooled it to 1400 K in 9 ps and then to 100 K, and relaxed it. r²SCAN at 500 eV (PAW, Γ point, dipole correction) then relaxed it for up to 12 steps, towards 0.12 eV/Å. Atoms tagged 0 stayed where the potentials put them, and those tagged 2 moved as one body. The undoped stacks' and crystalline oxides' values were calculated beforehand in the DFT code, with the same PAW files. A threshold shift is the vacuum step of a blank, which is the same stack with a layer of HfO₂, less this stack's.", "check_against_measurements": "This method missed its check: for six elements, differences between mean shifts were 0.32 V off, where 0.25 was allowed and predicting no change gives 0.44. That supports a large change's direction, and not its size. The other quantities are unchecked.", "limits": "There is no silicon channel, gate metal or fixed charge, and the layer was put at the interface by hand. The potentials have no explicit long-range electrostatics. PET-MAD's energies favour large dipoles more than r²SCAN's do, so it probably exaggerates differences between layers. The slab's free faces can set its gap. The melt's height is fixed by an assumed volume for each oxide, which the added thickness mostly repeats.", "note": "This is one small glass. Its step scatters from glass to glass by 0.6 to 1.2 V, depending on the layer, so only the mean of many is a prediction. A state's shares are as the DFT code divides it among the atoms, and another division would give other shares.", "zero_of_the_shifts": "The blank only adds HfO₂ to HfO₂, which should shift nothing, yet its vacuum step lies 0.26 ± 0.05 V from that of the stack with no layer, for an unknown cause. So the zero of these shifts is unsure by about that much, and those from the blank were mostly more negative than the measured ones. This layer's mean shift is negative from the blank and positive from the stack with no layer, so the calculation doesn't show which way it moves a threshold.", "threshold_shift_of_all_cells_V": {"mean": -0.23, "standard_error": 0.079, "cells": 127, "mean_from_the_stack_with_no_layer": 0.039}, "r2SCAN": {"vacuum_step_hafnia_less_silica_eV": -1.599, "slab_gap_eV": 3.758, "highest_filled_state_shares": {"O": 0.93, "Si": 0.0, "Hf": 0.01, "Mg": 0.02, "B": 0.03}, "lowest_empty_state_shares": {"O": 0.42, "Si": 0.0, "Hf": 0.57, "Mg": 0.01, "B": 0.0}, "threshold_shift_V": 0.572, "largest_force_left_eV_per_angstrom": 0.09, "dopants": {"B": {"effective_coordination_number": 2.97, "oxygen_bond_angstrom": 1.375, "share_of_its_oxygens_on_Si": 0.0, "share_of_its_oxygens_on_Hf": 0.82}, "Mg": {"effective_coordination_number": 3.75, "oxygen_bond_angstrom": 1.998, "share_of_its_oxygens_on_Si": 0.29, "share_of_its_oxygens_on_Hf": 0.79}}, "Si_O_Si_bridges": 45, "oxygens_on_one_Si": 6, "O_O_bonds": 0}, "structure_from_the_learned_potentials": {"cell_angstrom": [10.5, 10.5, 28.0], "elements": "O Si O Si O O O O O O Si O Si O O O O Si O Si O O O Si O O Si O O O O Si Si Si O O Si O Si O O O O O O O Si Si Si O Si O Si Si O Si O O O O Si O Si Si O O O O O O Si O O Hf O O O O O O O Hf O O Hf O O Hf Hf Hf Hf O O O O O Hf O O O O O Hf O Hf Hf Hf O Hf O Hf Hf O O O Hf O Hf Hf O O O O Hf O O O O O O Hf O O Hf O O Hf O O Hf Hf O O O O O Mg B O O Mg B Mg O O O B O Mg B O O", "tags": "100011000101101101011011100110011111000111001110001001111000010000000100112112122211122211122211212112212121122112112112212212222112221121122211111111111111111111", "positions_angstrom": [[1.003, 3.179, 10.086], [8.499, 0.38, 6.243], [6.005, 5.307, 7.835], [9.253, 5.872, 6.778], [6.9, 1.984, 11.921], [6.862, 3.761, 9.877], [2.183, 1.842, 8.024], [8.112, 10.235, 7.686], [0.698, 2.908, 6.103], [6.348, 8.957, 9.155], [9.8, 2.844, 6.95], [10.428, 5.87, 10.134], [0.981, 1.918, 9.076], [5.594, 0.103, 7.216], [2.695, 5.376, 10.763], [9.097, 0.686, 11.237], [1.512, 9.627, 7.692], [6.791, 8.332, 10.612], [10.091, 1.973, 8.287], [9.531, 7.143, 9.582], [4.284, 3.904, 9.434], [7.318, 10.379, 5.231], [6.87, 0.972, 9.583], [3.758, 4.165, 10.938], [7.019, 9.709, 11.533], [7.854, 5.862, 5.945], [1.434, 7.113, 5.928], [0.874, 9.652, 11.91], [2.558, 8.481, 9.73], [1.994, 0.681, 5.663], [9.397, 4.352, 7.316], [1.268, 8.515, 10.78], [0.189, 0.533, 11.436], [1.314, 3.104, 11.689], [1.338, 7.239, 11.79], [5.863, 7.307, 11.345], [5.011, 2.874, 6.028], [5.503, 6.865, 5.728], [4.252, 7.87, 5.735], [8.221, 7.496, 10.448], [5.341, 6.017, 14.042], [0.971, 0.637, 10.021], [9.069, 6.907, 8.041], [4.816, 9.271, 5.02], [0.006, 8.423, 9.76], [5.149, 4.204, 11.803], [6.631, 3.554, 11.483], [2.5, 8.381, 8.084], [2.096, 2.129, 6.419], [8.59, 2.023, 6.22], [4.188, 5.38, 14.943], [5.71, 4.23, 5.447], [5.738, 3.947, 8.711], [1.157, 5.745, 11.218], [7.559, 4.37, 12.512], [7.472, 0.683, 11.079], [0.764, 4.525, 12.251], [1.685, 7.072, 7.548], [0.053, 6.23, 5.81], [9.991, 10.393, 5.937], [1.025, 9.971, 6.162], [2.934, 3.004, 11.761], [6.66, 10.376, 8.398], [6.28, 5.552, 6.234], [3.852, 8.416, 7.202], [5.303, 1.534, 5.146], [3.381, 3.003, 5.994], [5.571, 2.79, 7.572], [1.128, 8.597, 5.334], [0.618, 1.812, 12.382], [5.718, 0.02, 5.593], [2.946, 6.941, 5.243], [1.136, 2.612, 19.233], [6.265, 7.319, 15.572], [6.433, 9.24, 21.161], [2.531, 5.521, 17.323], [10.414, 5.788, 17.138], [6.43, 3.994, 21.162], [9.931, 3.202, 17.354], [8.183, 3.668, 22.973], [8.183, 8.919, 22.974], [4.681, 5.108, 21.455], [1.454, 8.334, 15.924], [9.607, 8.654, 17.861], [9.889, 1.534, 18.746], [9.931, 9.242, 21.157], [1.189, 1.225, 22.92], [8.181, 10.357, 21.447], [1.102, 4.074, 17.879], [2.839, 1.389, 18.865], [8.116, 4.201, 17.34], [9.935, 1.267, 20.966], [4.683, 1.225, 22.92], [2.929, 3.995, 21.163], [8.424, 10.352, 19.184], [5.509, 8.944, 14.75], [4.683, 10.356, 21.448], [1.292, 7.896, 18.751], [1.18, 3.666, 22.98], [10.127, 6.314, 14.42], [6.332, 8.467, 17.276], [6.432, 6.518, 20.971], [2.931, 7.772, 22.552], [8.449, 5.285, 19.193], [2.931, 2.519, 22.547], [4.331, 4.25, 17.536], [9.932, 2.521, 22.548], [4.34, 2.838, 19.069], [1.092, 9.572, 17.453], [1.177, 8.919, 22.974], [1.182, 5.106, 21.455], [9.913, 6.771, 18.873], [6.64, 0.539, 14.841], [2.934, 1.272, 20.96], [8.079, 7.967, 19.362], [2.93, 6.811, 18.943], [4.678, 3.666, 22.976], [6.319, 7.048, 18.731], [1.174, 6.49, 15.589], [9.935, 3.991, 21.161], [8.175, 1.229, 22.918], [1.09, 5.392, 19.418], [1.188, 6.478, 22.924], [1.18, 10.358, 21.447], [7.187, 6.118, 17.145], [2.936, 6.522, 20.968], [2.93, 9.246, 21.165], [9.931, 6.517, 20.97], [8.184, 6.477, 22.926], [4.329, 3.805, 15.408], [6.156, 1.912, 18.923], [6.43, 1.268, 20.962], [4.683, 8.915, 22.974], [6.433, 7.769, 22.552], [1.184, 0.078, 19.343], [6.064, 0.983, 17.101], [9.932, 7.774, 22.55], [4.689, 5.513, 19.18], [4.425, 8.048, 18.794], [6.43, 2.52, 22.545], [8.184, 5.107, 21.453], [4.682, 6.475, 22.93], [2.943, 0.06, 17.317], [7.601, 2.43, 15.862], [4.7, 6.13, 16.364], [8.087, 2.492, 18.87], [7.891, 3.321, 14.166], [8.645, 9.082, 18.736], [4.723, 0.323, 19.324], [10.41, 0.585, 17.105], [3.541, 1.924, 15.579], [5.414, 10.312, 14.702], [6.647, 6.192, 12.657], [8.511, 4.779, 15.27], [2.69, 2.845, 17.168], [6.208, 3.665, 17.691], [8.838, 5.994, 14.677], [4.274, 0.497, 14.657], [4.833, 9.721, 17.657], [6.802, 1.326, 15.945], [2.672, 5.71, 14.53], [7.822, 6.864, 14.305]]}, "structure_after_r2SCAN": {"cell_angstrom": [10.5, 10.5, 28.0], "elements": "O Si O Si O O O O O O Si O Si O O O O Si O Si O O O Si O O Si O O O O Si Si Si O O Si O Si O O O O O O O Si Si Si O Si O Si Si O Si O O O O Si O Si Si O O O O O O Si O O Hf O O O O O O O Hf O O Hf O O Hf Hf Hf Hf O O O O O Hf O O O O O Hf O Hf Hf Hf O Hf O Hf Hf O O O Hf O Hf Hf O O O O Hf O O O O O O Hf O O Hf O O Hf O O Hf Hf O O O O O Mg B O O Mg B Mg O O O B O Mg B O O", "tags": "100011000101101101011011100110011111000111001110001001111000010000000100112112122211122211122211212112212121122112112112212212222112221121122211111111111111111111", "positions_angstrom": [[0.999, 3.189, 10.074], [8.499, 0.38, 6.243], [6.005, 5.307, 7.835], [9.253, 5.872, 6.778], [6.872, 2.002, 11.89], [6.852, 3.787, 9.89], [2.183, 1.842, 8.024], [8.112, 10.235, 7.686], [0.698, 2.908, 6.103], [6.339, 8.964, 9.138], [9.8, 2.844, 6.95], [10.414, 5.883, 10.14], [0.98, 1.921, 9.073], [5.594, 0.103, 7.216], [2.686, 5.401, 10.76], [9.088, 0.7, 11.247], [1.512, 9.627, 7.692], [6.774, 8.342, 10.593], [10.091, 1.973, 8.287], [9.517, 7.155, 9.585], [4.28, 3.916, 9.428], [7.318, 10.379, 5.231], [6.874, 0.98, 9.57], [3.747, 4.189, 10.922], [7.007, 9.717, 11.517], [7.854, 5.862, 5.945], [1.434, 7.113, 5.928], [0.873, 9.668, 11.91], [2.55, 8.488, 9.73], [1.994, 0.681, 5.663], [9.397, 4.352, 7.316], [1.261, 8.53, 10.78], [0.181, 0.546, 11.44], [1.312, 3.116, 11.673], [1.326, 7.254, 11.789], [5.794, 7.32, 11.257], [5.011, 2.874, 6.028], [5.503, 6.865, 5.728], [4.252, 7.87, 5.735], [8.201, 7.512, 10.434], [4.975, 6.296, 13.969], [0.964, 0.647, 10.024], [9.069, 6.907, 8.041], [4.816, 9.271, 5.02], [-0.008, 8.434, 9.767], [5.133, 4.263, 11.798], [6.615, 3.574, 11.495], [2.5, 8.381, 8.084], [2.096, 2.129, 6.419], [8.59, 2.023, 6.22], [3.808, 5.733, 14.9], [5.71, 4.23, 5.447], [5.738, 3.947, 8.711], [1.147, 5.765, 11.217], [7.476, 4.433, 12.555], [7.462, 0.693, 11.07], [0.768, 4.538, 12.249], [1.685, 7.072, 7.548], [0.053, 6.23, 5.81], [9.991, 10.393, 5.937], [1.025, 9.971, 6.162], [2.933, 3.024, 11.739], [6.66, 10.376, 8.398], [6.28, 5.552, 6.234], [3.852, 8.416, 7.202], [5.303, 1.534, 5.146], [3.381, 3.003, 5.994], [5.571, 2.79, 7.572], [1.128, 8.597, 5.334], [0.622, 1.831, 12.373], [5.718, 0.02, 5.593], [2.946, 6.941, 5.243], [0.74, 3.153, 19.265], [5.905, 7.69, 15.442], [6.028, 9.786, 21.148], [2.143, 6.048, 17.315], [10.042, 6.324, 17.141], [6.026, 4.54, 21.15], [9.556, 3.713, 17.381], [7.779, 4.214, 22.961], [7.778, 9.465, 22.962], [4.276, 5.654, 21.443], [1.075, 8.854, 15.915], [9.227, 9.198, 17.861], [9.502, 2.06, 18.74], [9.527, 9.788, 21.145], [0.785, 1.771, 22.908], [7.777, 10.903, 21.435], [0.712, 4.597, 17.899], [2.442, 1.935, 18.874], [7.728, 4.682, 17.359], [9.53, 1.813, 20.954], [4.279, 1.771, 22.908], [2.524, 4.541, 21.15], [8.024, 10.886, 19.171], [5.283, 9.304, 14.526], [4.279, 10.902, 21.436], [0.91, 8.44, 18.737], [0.775, 4.212, 22.968], [9.809, 6.727, 14.426], [5.868, 8.894, 17.14], [6.028, 7.064, 20.959], [2.527, 8.318, 22.54], [8.051, 5.82, 19.176], [2.527, 3.065, 22.535], [3.936, 4.734, 17.515], [9.528, 3.067, 22.536], [3.957, 3.361, 19.085], [0.698, 10.105, 17.431], [0.773, 9.465, 22.962], [0.777, 5.652, 21.443], [9.516, 7.306, 18.849], [6.359, 0.898, 14.902], [2.53, 1.818, 20.948], [7.631, 8.505, 19.291], [2.533, 7.339, 18.929], [4.273, 4.212, 22.964], [5.91, 7.539, 18.643], [0.841, 6.991, 15.603], [9.53, 4.537, 21.149], [7.77, 1.775, 22.906], [0.695, 5.941, 19.412], [0.784, 7.024, 22.912], [0.776, 10.904, 21.435], [6.83, 6.594, 17.084], [2.532, 7.068, 20.956], [2.526, 9.792, 21.153], [9.527, 7.063, 20.958], [7.779, 7.023, 22.914], [3.893, 4.177, 15.419], [5.762, 2.417, 18.909], [6.026, 1.814, 20.95], [4.279, 9.461, 22.962], [6.028, 8.315, 22.54], [0.791, 0.612, 19.318], [5.673, 1.435, 17.12], [9.528, 8.32, 22.538], [4.294, 6.039, 19.144], [4.018, 8.574, 18.748], [6.025, 3.066, 22.533], [7.779, 5.653, 21.441], [4.278, 7.021, 22.918], [2.544, 0.658, 17.254], [7.291, 2.8, 15.938], [4.34, 6.529, 16.291], [7.689, 3.018, 18.885], [7.828, 3.572, 14.268], [8.237, 9.617, 18.712], [4.308, 0.834, 19.306], [10.018, 1.116, 17.088], [3.144, 2.192, 15.727], [5.15, 10.661, 14.696], [6.358, 6.194, 12.651], [8.255, 5.137, 15.307], [2.283, 3.361, 17.213], [5.812, 4.141, 17.651], [8.532, 6.342, 14.666], [3.992, 0.811, 14.8], [4.441, 10.232, 17.612], [6.464, 1.721, 15.986], [2.3, 6.149, 14.54], [7.471, 7.108, 14.235]]}, "run_times": ["melt and quench of 2 cells with the learned potential PET-MAD, 64 runs (162 atoms): 2,674 to 4,575 s each on 4 vCPUs (AMD EPYC, Intel Xeon).", "r²SCAN relaxation, 128 runs (162 atoms): 99 to 1,332 s each on 16 vCPUs (AMD EPYC, Intel Xeon).", "HSE06 single point, 4 runs (162 atoms): 365 to 832 s each on 16 vCPUs (AMD EPYC, Intel Xeon)."]}